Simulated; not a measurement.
{"formula": "ZnS", "space_group": "R3m", "property": "point defect", "of": {"defect": "In on Zn's site", "site": ["Zn", "3a", 0, 0, 0.4001]}, "method": {"name": "DD-RSH-CAM supercell at one k-point, with the atoms held where r²SCAN left them after a search in PBEsol, and corrected for its size", "program": "VASP 6.6.1, with our DFT code for the band gap and the permittivities, and pydefect 0.10.1 for the correction", "known_error": "Seventeen donors' levels were 0.19 eV from measured ones on average, but the six deeper than 0.1 eV were 0.4 off and the worst 1.7."}, "notes": ["VASP then ran DD-RSH-CAM on four of the defect's structures and on the perfect cell, with the atoms held. Those are the states that were stable in r²SCAN or might become so, and the hybrid hasn't tested any other charge. The valence-band top is the perfect cell's highest level, moved by r²SCAN's step from its k-point to the true top, and the gap of 4.1 eV is DD-RSH-CAM's by our DFT code. DD-RSH-CAM's share of exact exchange falls from 100% at short range to 18% at long range, which is the inverse of the crystal's electronic permittivity, and is half way between at 0.4 Å.", "Only the nearest neighbours are listed, so longer bonds may be left out.", "The remaining notes are on the crystal's structure and ground state.", "The gap in r²SCAN is typically 20 to 30% too narrow, by our tests."], "caution": "Some of these results are doubtful; see the notes after them.", "values": {"host_band_gap_eV": 4.14, "stable_charges": [1, -1], "further_charges_may_be_stable": true, "transition_levels": [{"charges": "+1/-1", "above_valence_band_eV": 3.68, "below_conduction_band_eV": 0.46}]}, "structure": {"cell": {"a": 3.807, "c": 46.802}, "sites": [["Zn", "3a", 0, 0, 0], ["Zn", "3a", 0, 0, 0.1334], ["Zn", "3a", 0, 0, 0.2667], ["Zn", "3a", 0, 0, 0.4001], ["Zn", "3a", 0, 0, 0.5335], ["S", "3a", 0, 0, 0.0499], ["S", "3a", 0, 0, 0.1833], ["S", "3a", 0, 0, 0.3166], ["S", "3a", 0, 0, 0.45], ["S", "3a", 0, 0, 0.5834]], "relaxed_in": "r²SCAN", "starting_structure": "a measured one from the Crystallography Open Database"}, "ground_state": {"method": "r²SCAN", "program": "our DFT code", "energy_above_hull_meV_per_atom": 0, "magnetic_order": "none"}, "notes_on_the_results": {"notes": ["Charges from +1 to −1 were calculated, in a supercell of 70 atoms whose images lie 10.1 Å apart. There, at one k-point, VASP relaxed twelve defect structures with PBEsol, and then, with r²SCAN, the best at each charge that the defect held. A relaxation stops, often at its first step in the second functional, once it is predicted to gain under 4 meV more in the first or 8 meV in the second, and that gain is counted. One that runs out of steps may have up to 50 meV left. The size correction (after Kumagai and Oba) uses a static permittivity of 8.3 to 8.7 by axis. Of three sites it is on the one that is lowest at a charge of +1, by 0.00 and 0.01 eV in PBEsol. Its other charges were started only there, and on another site its levels may differ. Of the five sites that Zn has, only three were calculated.", "As the Fermi level rises through the gap, the defect's charge goes from +1 to −1. (+1/−1) lies 3.68 eV above the valence-band top and 0.46 eV below the conduction-band bottom. It takes more than one electron at once, but there the charge 0 lies 0.03 eV higher, so near that a negative U isn't shown.", "Counting from the valence-band top, the study from r²SCAN's energies, in HSE06's gap of 3.4 eV, has (+1/0) at 2.71 eV; (0/−1) unsettled at 3.38 eV. That puts (+1/0) 0.71 eV below HSE06's conduction-band bottom. Not all of that study's levels are settled.", "At a charge of +1, it has 4 S at 2.46 Å, where Zn had 4 S at 2.33 Å. At a charge of −1, it has 4 S at 2.70 to 2.97 Å and 1 Zn at 3.20 Å, where Zn had 4 S at 2.33 Å, and lies 0.6 Å off the site, and one S atom has moved 1.1 Å away from the defect's site.", "The study in r²SCAN traps an electron 0.71 eV from the conduction-band bottom, at a charge of 0. Methods can differ by half an eV or more on such a carrier, even on one structure.", "Another form of this crystal is 2 meV per atom lower, so this one may be unstable to a distortion that this supercell can't hold."]}, "run_times": {"this_property": ["Our DFT code, r²SCAN DFPT permittivity and Born charges with their ground state (10 atoms, 100 k-points, 240-point k-mesh for the field's response in a reduced basis): 2.9 min on 16 vCPUs (AMD EPYC).", "Our DFT code, RPA@r²SCAN dielectric matrix at one q-point with its ground state (10 atoms, 4 k-points, 817 empty bands, 150 eV screening cutoff): 13 s on 16 vCPUs (AMD EPYC).", "Our DFT code, DD-RSH-CAM single point (10 atoms, 64 k-points): 29 s on 16 vCPUs (AMD EPYC).", "Our DFT code, r²SCAN single point (10 atoms, 64 k-points): 6 s on 4 vCPUs (Intel Xeon).", "Our DFT code, HSE06 single point (10 atoms, 64 k-points): 31 s on 16 vCPUs (Intel Xeon).", "Our DFT code, r²SCAN single point with band energies (10 atoms, 121 k-points, bands at 4 k-points): 17 s on 4 vCPUs (Intel Xeon).", "Our DFT code, r²SCAN DFPT Γ-point phonons, permittivity and Born charges with their ground state (10 atoms, 100 k-points, 240-point k-mesh for the field's response in a reduced basis): 8.2 min on 16 vCPUs (Intel Xeon).", "pydefect, finite-size charge corrections, 19 runs: 2 to 4 s each on 4 vCPUs (AMD EPYC), summing to 47 s.", "Its runs, timed or not, include those on the perfect crystal, and the semilocal search for the defect's structures."]}}